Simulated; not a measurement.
{"formula": "TiCu4Zn", "space_group": "F-43m", "property": "optical response and colour of a metal", "method": {"name": "r²SCAN", "program": "dft", "known_error": "In our tests on 21 metals, its reflectance near 633 nm missed the measured one by 4 percentage points in the median, but by 19 to 28 in copper, TiN and AuAl₂, and in an earlier test by 38 in VN."}, "notes": ["The spectrum is that of independent particles, without local fields or spin–orbit coupling. The free electrons' damping isn't calculated, but taken as 0.1 eV. The transitions between bands are smeared by 0.1 eV, and their lifetimes, which would smooth peaks and dips, are left out.", "A reflectance is a flat surface's at normal incidence, and the colour is that of its mirror reflection in daylight. They and ε are means over polarisations. The film is free-standing and has that mean ε, and the sunlight is AM1.5G. The sphere is far smaller than the wavelength, and a value for a range is a mean over photon energy. The dip is the lowest clear local minimum from 390 to 750 nm, and its place is only rough.", "r²SCAN puts the filled d bands of Cu too high, so any transitions from them begin too low, in a true metal by some tenths of an eV.", "The lowest plasmon is taken as the first energy at which ε₁ rises through zero with an ε₂ under 2, or under 5 if that zero is sharp. The strongest peak of energy loss can lie far higher. Over 8 eV ε₁ often grazes zero, so the plasmon can be many eV wide, and another zero could have counted. Its energy hasn't been tested against measurement."], "values": {"unscreened_plasma_energy_of_free_electrons_eV": 1.69, "lowest_plasmon_eV": 12.35, "interband_onset_eV": null, "reflectance_percent": {"450 nm": 71, "550 nm": 59, "633 nm": 60, "650 nm": 60}, "permittivity_at_633_nm": {"ε1": -3.6, "ε2": 24}, "dip_in_reflectance": {"wavelength_nm": 570, "reflectance_percent": 58}, "interband_ε2": {"0.5 eV": 94, "0.75 eV": 136, "1 eV": 65, "1.25 eV": 38, "1.5 eV": 37, "2 eV": 24, "3 eV": 10, "5 eV": 7.8}, "plasmonic_quality_−ε1/ε2_at_633_nm": 0.15, "colour_CIELAB": {"L*": 82, "a*": 0, "b*": -7, "C*": 7}, "sunlight_absorbed_by_an_opaque_piece_percent": 34, "daylight_through_a_10_nm_film_percent": 17, "absorption_of_a_small_sphere_in_water_um2_per_um3": {"400 to 700 nm": 14, "700 to 1350 nm": 3.8}, "mean_interband_ε2_from_800_to_2500_nm": 75}, "structure": {"cell": {"a": 6.746}, "sites": [["Ti", "4a", 0, 0, 0], ["Cu", "16e", 0.6249, 0.6249, 0.6249], ["Zn", "4c", 0.25, 0.25, 0.25]], "relaxed_in": "r²SCAN", "starting_structure": "a calculated one from the Alexandria database"}, "ground_state": {"method": "r²SCAN", "program": "dft", "energy_above_hull_meV_per_atom": 58, "magnetic_order": "none"}, "notes_on_the_results": {"notes": ["The mean ε₁ first rises through zero at 0.12 eV, but with an ε₂ of 134 that is too damped to count as a plasmon. The lowest zero that is sharp, or has little loss, is the plasmon at 12.35 eV.", "Up to 8 eV, the mean ε₂ of the transitions between bands has local peaks of 134 at 0.7 eV, 11 at 4.7 eV and 4.6 at 6.5 eV. It is already over 1 at 0.3 eV, the lowest energy that is looked at, so no onset is given. A clear window, in which it stays under 1 just above the plasmon, is looked for only where the plasmon lies under 5 eV.", "Between 0.5 and 5 eV, a small sphere of it in water absorbs with its most prominent peak at 4.24 eV, where its cross-section for each volume is 57 μm² per μm³ and ε is −2.2 + 7.8i. The sphere's plasmon needs ε₁ near −3.5 and a small ε₂."]}, "run_times": {"this_property": ["r²SCAN single point with independent-particle optics (6 atoms, 9×9×9 k-mesh, 82 bands, k·p interpolation between the k-points): 19 s on 4 vCPUs (AMD EPYC)."]}}